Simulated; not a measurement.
{"formula": "La5PtSb2", "space_group": "Pbam", "property": "Bader charges", "method": {"name": "r²SCAN+rVV10, with Bader's analysis of the density", "program": "our DFT code", "known_error": "In our tests on over 100 crystals, our DFT code's and VASP's mean charges of an element differed by 0.01 e in the median, and by about 0.3 e at most, in perchlorates, where our DFT code's match a calculation with all the electrons."}, "notes": ["Sites are numbered by element in the order of the structure's list, and are given only where an element's atoms differ by 0.05 e or more.", "A Bader charge is not an oxidation state: in a salt it's usually smaller, and in an alloy it also counts how the atoms share the space.", "Our own script averages the atoms' charges, and gives any maximum of the density on a bond between two like atoms of a non-metal or metalloid to those atoms.", "Electrons between the atoms, as in an electride, count as an atom's unless the density has a maximum there.", "The values leave out spin–orbit coupling."], "caution": "The crystal's structure or ground state is in some doubt; see the notes after the results.", "structure": {"cell": {"a": 8.366, "b": 12.817, "c": 4.713}, "sites": [["La", "2a", 0, 0, 0], ["La", "4g", 0.1408, 0.2943, 0], ["La", "4h", 0.1925, 0.5626, 0.5], ["Pt", "2c", 0, 0.5, 0], ["Sb", "4h", 0.078, 0.8265, 0.5]], "relaxed_in": "r²SCAN+rVV10", "starting_structure": "a calculated one from the Alexandria database"}, "values": {"mean_charges_e": {"La": 1.19, "Pt": -2.33, "Sb": -1.81}, "charges_of_unlike_sites_e": {"La1": 0.87, "La2": 1.34, "La3": 1.2}, "mean_basin_volumes_Å3": {"La": 26.5, "Pt": 37.1, "Sb": 41.5}}, "ground_state": {"method": "r²SCAN+rVV10", "program": "our DFT code", "energy_above_hull_meV_per_atom": 6, "magnetic_order": "none"}, "notes_on_the_results": {"notes": ["The remaining notes are on the crystal's structure and ground state.", "The crystal lies 6 meV per atom above another structure of this formula, one built by analogy with a form of La₅RuSb₂, in space group Pnma."]}, "run_times": {"this_property": ["Our DFT code, r²SCAN+rVV10 single point with Bader charges (16 atoms, 180 k-points): 32 s on 16 vCPUs (AMD EPYC)."]}}